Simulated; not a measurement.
{"formula": "YZnGe", "space_group": "P6_3/mmc", "property": "relaxed structure and formation energy", "method": {"name": "r²SCAN", "program": "dft", "known_error": "On alloys and other crystals with few anions or none in our tests, it missed measured formation enthalpies by 0.05 eV per atom and volumes by 1.5% on average. Its competing phases and elements may have used one too. Put on one zero, their energies agreed within 0.13 meV per atom in nine of ten, but about one magnetic run in fifty ended in another state."}, "notes": ["A learned potential took the relaxation's first steps, and DFT finished it. No distortion of lower symmetry was looked for, except any that an order of spins or orbitals brings, so the crystal may be unstable against one.", "The hull is built from a list of measured and predicted phases of these elements, in the same method. Most of those were relaxed by a learned potential and then loosely by DFT, which in a few left the potential's cell as it was.", "In our tests the cohesive energies of 22 transition metals missed by 0.4 eV per atom on average, and a compound carries its elements' errors in proportion.", "The states at the Fermi level are averaged over about 0.1 eV.", "A label such as Y1 counts that element's sites, in the structure's order.", "The formation energy is relative to hcp Y (ferromagnetic in r²SCAN, unlike the real metal; the moments lower it by about 40 meV per atom), hcp Zn and diamond Ge."], "caution": "Some of these results are doubtful; see the notes after them.", "structure": {"cell": {"a": 4.189, "c": 15.889}, "sites": [["Y", "2a", 0, 0, 0], ["Y", "2b", 0, 0, 0.25], ["Zn", "4f", "1/3", "2/3", 0.1464], ["Ge", "4f", "1/3", "2/3", 0.6146]], "relaxed_in": "r²SCAN", "before_relaxation": {"source": "a calculated one from the Materials Project", "space_group": "P6_3/mmc", "cell": {"a": 4.186, "c": 15.909}, "sites": [["Y", "2a", 0, 0, 0], ["Y", "2b", 0, 0, 0.25], ["Zn", "4f", "1/3", "2/3", 0.1454], ["Ge", "4f", "1/3", "2/3", 0.6149]]}}, "values": {"formation_energy_eV_per_atom": -0.776, "energy_above_hull_meV_per_atom": 0, "cohesive_energy_eV_per_atom": 3.93, "band_gap_eV": 0.0, "states_at_fermi_level_per_eV_per_atom": 0.18, "unenhanced_sommerfeld_coefficient_mJ_per_K2_per_mol_of_atoms": 0.42, "density_g_per_cm3": 6.24, "volume_Å3_per_atom": 20.12, "magnetic_order": "none", "dimensions_of_bonding": 3, "is_polar": false, "nearest_neighbours_Å": {"Zn–Ge": 2.47, "Y–Zn": 2.93, "Y–Ge": 3.03}, "neighbours": {"Y1": "6 Ge at 3.03 Å and 6 Zn at 3.36 Å", "Y2": "6 Zn at 2.93 Å and 6 Ge at 3.24 Å", "Zn": "3 Ge at 2.47 Å, 6 Y (3 at 2.93 and 3 at 3.36 Å) and 1 Zn at 3.29 Å", "Ge": "3 Zn at 2.47 Å and 6 Y (3 at 3.03 and 3 at 3.24 Å)"}, "shortest_distances_of_other_pairs_Å": {"Y–Y": 3.97}, "lowest_mixture_of_other_formulas": [{"formula": "Y2Zn5Ge", "space_group": "Cmcm", "share_of_atoms": 0.356, "formation_energy_eV_per_atom": -0.537, "structure_is_from": "Alexandria"}, {"formula": "Y4Zn5Ge6", "space_group": "Cmc2_1", "share_of_atoms": 0.333, "formation_energy_eV_per_atom": -0.639, "structure_is_from": "the Materials Project"}, {"formula": "YGe", "space_group": "Cmcm", "share_of_atoms": 0.311, "formation_energy_eV_per_atom": -0.977, "structure_is_from": "the Materials Project"}], "energy_above_that_mixture_meV_per_atom": -68}, "notes_on_the_results": {"notes": ["Learned potentials relaxed some other structures of this formula and put them higher, and DFT didn't calculate them, so one may still be lower. The nearest is in space group P-6m2, and is estimated to lie about 30 meV per atom higher.", "The relaxed crystal is itself among the listed phases, one from the Materials Project, and the Materials Project or the COD lists a sample in its space group.", "No lower state came from starting with parallel spins.", "Its electrons could fill whole bands, but these overlap the next by at least 1.26 eV."]}, "run_times": {"relaxation_and_ground_state": ["r²SCAN single point, 5 runs (12 atoms): from 7 s (243 k-points, light settings) to 13 s (576 k-points) on 4 vCPUs (AMD EPYC), summing to 58 s.", "r²SCAN relaxation (12 atoms, 243 k-points, 5 steps): 9 s on 16 vCPUs (AMD EPYC).", "r²SCAN single point with band energies (12 atoms, 300 k-points, bands at 108 k-points): 9 s on 16 vCPUs (AMD EPYC).", "Together these used 8.7 vCPU-minutes."]}}